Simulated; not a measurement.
{"series": "Permittivity and gap: perovskite SrTiO₃ with n times 1 Ba for Sr, with its cations in a quasi-random order, as a (110) film at 0% biaxial strain", "what_changes": "the share", "about": "These values are gathered from the members' own records, and the series may have further members that aren't given here. A pair of members is compared in the methods that have both. The methods disagree on it if two put it in opposite orders, each by more than any stated margin, and it's otherwise too close to tell if one is within that margin. Signs are counted likewise. A percentage is null where the mean size is within the margin. Agreement between methods doesn't show that they're right.", "quantities": [{"quantity": "1000 over the static permittivity normal to the film", "methods_and_checks": [{"for": ["n = 0"], "about": "DFT in VASP at 0 K, in small ordered cells, from structures that the learned potential PET-MAD proposed. Each functional has its own relaxations. A ferroelectric cell's permittivity is that of one frozen domain. So a dopant or strain that makes it more polar can lower it here, and yet raise it at room temperature, by bringing the Curie point nearer. No such permittivity has a check against measurements. Of the checks against measurements that bear on such cells, r²SCAN+rVV10 passed 2 and missed 3, as the members' records say. Undoped SrTiO₃ is slightly ferroelectric here in r²SCAN+rVV10 and PBEsol, but not in the LDA, so a change that undoes this can raise its permittivity. The real crystal isn't polar even when cold, because of its ions' quantum motion, which is left out here."}, {"for": ["n = 1 in 4 formula units, Sr₃BaTi₄O₁₂", "n = 4 in 8 formula units, Sr₄Ba₄Ti₈O₂₄"], "about": "DFT in VASP at 0 K, in small ordered cells, from structures that the learned potential PET-MAD proposed. Each functional has its own relaxations. A ferroelectric cell's permittivity is that of one frozen domain. So a dopant or strain that makes it more polar can lower it here, and yet raise it at room temperature, by bringing the Curie point nearer. No such permittivity has a check against measurements. Of the checks against measurements that bear on such cells, r²SCAN+rVV10 passed 2 and missed 4, as the members' records say. It missed the check of changes with doping and alloying. A doped cell is one arrangement in one shape of cell, either of which can decide the sign of a change. Undoped SrTiO₃ is slightly ferroelectric here in r²SCAN+rVV10 and PBEsol, but not in the LDA, so a change that undoes this can raise its permittivity. The real crystal isn't polar even when cold, because of its ions' quantum motion, which is left out here."}], "agreement": {"margin": 0.3, "all methods": {"on_each_pair's_order": {"agree": 3, "disagree": 0}}, "PBEsol against r²SCAN+rVV10": {"on_each_pair's_order": {"agree": 3, "disagree": 0}, "mean_difference": 0.9, "mean_absolute_difference_as_percent_of_the_mean_size": 18.3}}}, {"quantity": "1000 over the mean static permittivity"}, {"quantity": "the permittivity between fields of ±1 MV/cm normal to the film", "methods_and_checks": [{"for": ["n = 0"], "about": "DFT in VASP at 0 K, in small ordered cells, from structures that the learned potential PET-MAD proposed. Each functional has its own relaxations. Of the checks against measurements that bear on such cells, r²SCAN+rVV10 passed none and missed 1, as the members' records say."}, {"for": ["n = 1 in 4 formula units, Sr₃BaTi₄O₁₂", "n = 4 in 8 formula units, Sr₄Ba₄Ti₈O₂₄"], "about": "DFT in VASP at 0 K, in small ordered cells, from structures that the learned potential PET-MAD proposed. Each functional has its own relaxations. Of the checks against measurements that bear on such cells, r²SCAN+rVV10 passed none and missed 1, as the members' records say. A doped cell is one arrangement in one shape of cell, either of which can decide the sign of a change."}], "agreement": {"margin": 8.8, "all methods": {"on_each_pair's_order": {"agree": 2, "disagree": 0, "too_close_to_tell": 1}}, "PBEsol against r²SCAN+rVV10": {"on_each_pair's_order": {"agree": 2, "disagree": 0, "too_close_to_tell": 1}, "mean_difference": 19.3, "mean_absolute_difference_as_percent_of_the_mean_size": 6.3}}}, {"quantity": "the gap, in eV", "methods_and_checks": [{"for": ["n = 0"], "about": "DFT in VASP at 0 K, in small ordered cells, from structures that the learned potential PET-MAD proposed. Each functional has its own relaxations, but for the hybrids and any G₀W₀, which are on the r²SCAN+rVV10 structures. Of the checks against measurements that bear on such cells, HSE06 passed 1 and missed none, as the members' records say."}, {"for": ["n = 1 in 4 formula units, Sr₃BaTi₄O₁₂", "n = 4 in 8 formula units, Sr₄Ba₄Ti₈O₂₄"], "about": "DFT in VASP at 0 K, in small ordered cells, from structures that the learned potential PET-MAD proposed. Each functional has its own relaxations, but for the hybrids and any G₀W₀, which are on the r²SCAN+rVV10 structures. Of the checks against measurements that bear on such cells, HSE06 passed 1 and missed none, as the members' records say. A doped cell is one arrangement in one shape of cell, either of which can decide the sign of a change."}], "agreement": {"margin": 0.02, "all methods": {"on_each_pair's_order": {"agree": 1, "disagree": 1, "too_close_to_tell": 1}}, "PBEsol against r²SCAN+rVV10": {"on_each_pair's_order": {"agree": 1, "disagree": 0, "too_close_to_tell": 2}, "mean_difference": -0.35, "mean_absolute_difference_as_percent_of_the_mean_size": 14.3}, "HSE06 against r²SCAN+rVV10": {"on_each_pair's_order": {"agree": 2, "disagree": 0, "too_close_to_tell": 1}, "mean_difference": 1.11, "mean_absolute_difference_as_percent_of_the_mean_size": 45.6}, "dielectric-dependent hybrid against r²SCAN+rVV10": {"on_each_pair's_order": {"agree": 2, "disagree": 0, "too_close_to_tell": 1}, "mean_difference": 1.05, "mean_absolute_difference_as_percent_of_the_mean_size": 43.2}}}]}